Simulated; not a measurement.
{"formula": "Sc4MgCu2Ag", "space_group": "R-3m", "property": "electric field gradients and quadrupole couplings", "method": {"name": "r²SCAN", "program": "dft", "known_error": "In our tests on 74 crystals, 83 quadrupole couplings of various elements lay typically 10% from the measured ones, and within 25% four times in five, though small ones can be far off."}, "notes": ["The gradients are for atoms at rest. Vzz is the tensor's principal value of largest size. A coupling is the size of eQVzz/h, for the isotope's tabulated quadrupole moment Q (Stone, IAEA, INDC(NDS)-0833, 2021). A site's number counts its element's sites in the structure's order."], "caution": "Some of these results are doubtful; see the notes after them.", "structure": {"cell": {"a": 4.755, "c": 23.438}, "sites": [["Sc", "6c", 0, 0, 0.1278], ["Sc", "6c", 0, 0, 0.3791], ["Mg", "3a", 0, 0, 0], ["Cu", "6c", 0, 0, 0.2584], ["Ag", "3b", 0, 0, 0.5]], "relaxed_in": "r²SCAN", "starting_structure": "a calculated one from the Alexandria database"}, "values": {"sites": {"Sc1": {"Vzz_1e21_V_per_m2": 0.19, "asymmetry": 0.0, "isotope": "45Sc", "quadrupole_coupling_size_MHz": 0.99, "highest_NQR_line_MHz": 0.212}, "Sc2": {"Vzz_1e21_V_per_m2": -0.13, "asymmetry": 0.0, "isotope": "45Sc", "quadrupole_coupling_size_MHz": 0.71, "highest_NQR_line_MHz": 0.152}, "Mg": {"Vzz_1e21_V_per_m2": -0.47, "asymmetry": 0.0, "isotope": "25Mg", "quadrupole_coupling_size_MHz": 2.25, "highest_NQR_line_MHz": 0.674}, "Cu": {"Vzz_1e21_V_per_m2": 0.73, "asymmetry": 0.0, "Vzz_axis": "along c (towards a neighbouring Sc)", "isotope": "63Cu", "quadrupole_coupling_size_MHz": 3.86, "highest_NQR_line_MHz": 1.93}, "Ag": {"Vzz_1e21_V_per_m2": 2.2, "asymmetry": 0.0}}}, "ground_state": {"method": "r²SCAN", "program": "dft", "energy_above_hull_meV_per_atom": 59, "magnetic_order": "none"}, "notes_on_the_results": {"notes": ["By Löwdin's projections, Cu's d orbitals hold 9.69 electrons, and dxy + dx²−y² − (dxz + dyz)/2 − dz² is 0.00, with z along the axis of Vzz. These counts move charge from anions to cations, so they compare only between sites with like neighbours, and to about 0.03 electron. A positive imbalance makes Vzz more positive, but uneven p orbitals, which aren't counted, often outweigh it.", "At Sc1, Sc2, Mg and Ag, a coarser mesh of k-points may change the gradient by up to a quarter, or by 0.04 × 10²¹ V/m² where it is small."]}, "run_times": {"this_property": ["r²SCAN single point with electric field gradients, 2 runs (8 atoms): 11 s (1,323 k-points) and 15 s (2,916 k-points) on 16 vCPUs (AMD EPYC).", "r²SCAN single point (8 atoms, 784 k-points): 36 s on 4 vCPUs (AMD EPYC).", "Together these used 9.3 vCPU-minutes."]}}